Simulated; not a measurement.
{"formula": "Mg7Au2Ga", "space_group": "P3m1", "property": "Mössbauer parameters", "of": {"nucleus": "197Au"}, "method": {"name": "r²SCAN", "program": "dft", "known_error": "Those of linear gold(I) were 11 to 38% too small, and those of square-planar gold(III) up to 1.9 mm/s off, most of all where the measured one is near zero."}, "notes": ["Spin–orbit coupling is left out, which can move the gradients at and beside Au. In our tests it moved some heavy elements' by next to nothing, and Bi's in Bi₂Se₃ by over half.", "The line was fitted to shifts from −1.47 to +2.45 mm/s, so one outside that range may be further off."], "caution": "Some of these results are doubtful; see the notes after them.", "values": {"sites": {"Au1": {"isomer_shift_mm_per_s": null, "quadrupole_splitting_mm_per_s": -1.08, "Vzz_1e21_V_per_m2": -10.2, "asymmetry": 0, "Vzz_axis": "along c (towards a neighbouring Mg)"}, "Au2": {"isomer_shift_mm_per_s": null, "quadrupole_splitting_mm_per_s": 0.51, "Vzz_1e21_V_per_m2": 4.85, "asymmetry": 0, "Vzz_axis": "along c (towards a neighbouring Mg)"}}}, "structure": {"cell": {"a": 4.607, "c": 11.297}, "sites": [["Mg", "1a", 0, 0, 0], ["Mg", "1a", 0, 0, 0.2574], ["Mg", "1a", 0, 0, 0.5273], ["Mg", "1b", "1/3", "2/3", 0.366], ["Mg", "1b", "1/3", "2/3", 0.8513], ["Mg", "1c", "2/3", "1/3", 0.1431], ["Mg", "1c", "2/3", "1/3", 0.6869], ["Au", "1a", 0, 0, 0.7642], ["Au", "1b", "1/3", "2/3", 0.1087], ["Ga", "1c", "2/3", "1/3", 0.4226]], "relaxed_in": "r²SCAN", "starting_structure": "a calculated one from the Alexandria database"}, "ground_state": {"method": "r²SCAN", "program": "dft", "energy_above_hull_meV_per_atom": 56, "magnetic_order": "none"}, "notes_on_the_results": {"notes": ["The parameters are for atoms at rest. Velocities are for the γ ray of 77.3 keV. The splitting has the sign of eQVzz, for the ground level's tabulated quadrupole moment Q of +547 mb (Stone, IAEA, INDC(NDS)-0833, 2021). A site's number counts its element's sites in the structure's order.", "At Au1 the isomer shift comes out as +6.09 mm/s.", "At Au2 the isomer shift comes out as +5.37 mm/s.", "At Au2, a coarser mesh of k-points changes the quadrupole splitting by 0.04 mm/s.", "By Löwdin's projections in the DFT code, Au1's d orbitals hold 9.85 electrons, and dxy + dx²−y² − (dxz + dyz)/2 − dz² is +0.01, with z along the axis of Vzz; Au2's d orbitals hold 9.82 electrons, and dxy + dx²−y² − (dxz + dyz)/2 − dz² is −0.01, with z along the axis of Vzz. These counts move charge from anions to cations, so they compare only between sites with like neighbours, and to about 0.03 electron. A positive imbalance makes Vzz more positive, but uneven p orbitals, which aren't counted, often outweigh it.", "The isomer shift is against a source in Pt, from the density at the nucleus by a straight line that is fitted to the measured shifts of 12 sites. It misses those by nearly a fifth of their range, so the shift isn't given as a value."]}, "run_times": {"this_property": ["r²SCAN single point with electric field gradients (10 atoms, 1,944 k-points): 94 s on 4 vCPUs (Intel Xeon).", "r²SCAN single point with electric field gradients on a coarser k-mesh as a check (10 atoms, 1,125 k-points): 2.0 min on 4 vCPUs (Intel Xeon).", "r²SCAN single point (10 atoms, 605 k-points): 41 s on 4 vCPUs (AMD EPYC).", "Together these used 17 vCPU-minutes."]}}